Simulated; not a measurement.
{"formula": "LiTi8O16", "space_group": "P1", "property": "relaxed structure and formation energy", "method": {"name": "r²SCAN+U (U = 1.4 eV on Ti)", "program": "dft", "known_error": "On oxides and halides with a U in our tests, it missed measured formation enthalpies by 0.03 eV per atom and volumes by 1% on average. Its competing phases and elements may have used any of our builds. Put on one zero, their energies agreed within 0.13 meV per atom in nine of ten, but about one magnetic run in fifty ended in another state."}, "notes": ["A learned potential took the relaxation's first steps, and DFT finished it. No distortion of lower symmetry was looked for, except any that an order of spins or orbitals brings, so the crystal may be unstable against one.", "The hull is built from a list of measured and predicted phases of these elements, in the same method. Most of those were relaxed by a learned potential and then loosely by DFT, which in a few left the potential's cell as it was.", "The energies of the metals with a U, and of O₂, F₂ and Cl₂, each have a shift that is fitted to measured formation enthalpies.", "A label such as Ti1 counts that element's sites, in the structure's order.", "The formation energy is relative to bcc Li, Ti's fitted energy and O₂'s fitted energy.", "The relaxed crystal is itself among the listed phases, one from the Materials Project.", "In our tests on six oxides and oxyhalides of Ti or V with one d electron, the gap in r²SCAN with a U was 0.1 to 0.7 eV too narrow in three, but about 0.8 too wide in the three whose measured gaps are only 0.1 to 0.2 eV.", "r²SCAN+U can choose the wrong magnetic order, or give one to a crystal that really has none.", "A U can give moments to a compound with one d electron that really has none, as it does the metal SrVO₃, and VO₂, whose ions really pair."], "caution": "Some of these results are doubtful; see the notes after them.", "structure": {"cell": {"a": 5.164, "b": 5.511, "c": 9.263, "alpha": 89.07, "beta": 89.32, "gamma": 89.25}, "sites": [["Li", "1a", 0.0064, 0.0065, -0.0056], ["Ti", "1a", 0.1837, 0.715, 0.7652], ["Ti", "1a", 0.1861, 0.2165, 0.5345], ["Ti", "1a", 0.4186, 0.7257, 0.2701], ["Ti", "1a", 0.4429, 0.2311, 0.0264], ["Ti", "1a", 0.6633, 0.0145, 0.7681], ["Ti", "1a", 0.6835, 0.5242, 0.5287], ["Ti", "1a", 0.9176, 0.0274, 0.2834], ["Ti", "1a", 0.9262, 0.5171, 0.0341], ["O", "1a", 0.0235, 0.0056, 0.6663], ["O", "1a", 0.0131, 0.506, 0.6325], ["O", "1a", 0.0943, 0.7473, 0.1637], ["O", "1a", 0.0988, 0.2358, 0.1347], ["O", "1a", 0.2382, 0.976, 0.3887], ["O", "1a", 0.2481, 0.4783, 0.9128], ["O", "1a", 0.3469, 0.98, 0.8981], ["O", "1a", 0.373, 0.4811, 0.4092], ["O", "1a", 0.5124, 0.2374, 0.6285], ["O", "1a", 0.5097, 0.7226, 0.6685], ["O", "1a", 0.5979, 0.5156, 0.1334], ["O", "1a", 0.6038, 0.0129, 0.169], ["O", "1a", 0.7372, 0.7745, 0.391], ["O", "1a", 0.761, 0.2572, 0.9213], ["O", "1a", 0.8646, 0.7605, 0.8902], ["O", "1a", 0.8718, 0.2749, 0.4136]], "relaxed_in": "r²SCAN+U (U = 1.4 eV on Ti)", "before_relaxation": {"source": "a calculated one from the Materials Project", "space_group": "P1", "cell": {"a": 5.19, "b": 5.566, "c": 9.3, "alpha": 89.24, "beta": 89.35, "gamma": 89.3}, "sites": [["Li", "1a", 0, 0, 0], ["Ti", "1a", 0.1847, 0.7154, 0.7683], ["Ti", "1a", 0.1883, 0.2274, 0.5298], ["Ti", "1a", 0.4154, 0.7296, 0.2706], ["Ti", "1a", 0.4372, 0.2321, 0.0285], ["Ti", "1a", 0.676, 0.0143, 0.7649], ["Ti", "1a", 0.6868, 0.5197, 0.5295], ["Ti", "1a", 0.9129, 0.0189, 0.2872], ["Ti", "1a", 0.9252, 0.5121, 0.0351], ["O", "1a", 0.0066, 0.0144, 0.669], ["O", "1a", 0.0131, 0.5149, 0.632], ["O", "1a", 0.0939, 0.7452, 0.1626], ["O", "1a", 0.1018, 0.235, 0.1342], ["O", "1a", 0.2408, 0.9771, 0.3911], ["O", "1a", 0.2488, 0.4774, 0.9104], ["O", "1a", 0.3533, 0.983, 0.8941], ["O", "1a", 0.3701, 0.4789, 0.4103], ["O", "1a", 0.5104, 0.2393, 0.6344], ["O", "1a", 0.5115, 0.7382, 0.6699], ["O", "1a", 0.5991, 0.5136, 0.1316], ["O", "1a", 0.6039, 0.011, 0.1683], ["O", "1a", 0.7372, 0.7747, 0.3931], ["O", "1a", 0.7568, 0.2508, 0.9149], ["O", "1a", 0.8636, 0.7597, 0.8885], ["O", "1a", 0.8691, 0.2791, 0.4131]]}}, "values": {"formation_energy_eV_per_atom": -3.219, "energy_above_hull_meV_per_atom": 20, "band_gap_eV": 0.43, "gap_is_direct": false, "least_direct_gap_eV": 0.57, "density_g_per_cm3": 4.07, "volume_Å3_per_atom": 10.54, "magnetic_order": "ferromagnetic", "kind_of_order_is_decided_in_this_method": false, "net_moment_μB_per_formula_unit": 1.0, "dimensions_of_bonding": 3, "is_polar": true, "nearest_neighbours_Å": {"Li–O": 1.84, "Ti–O": 1.85}, "neighbours": {"Li": "6 O (5 at 1.84 to 2.15 and 1 at 2.62 Å) and 1 Ti at 2.61 Å [LiO₆ octahedron, uneven bonds, angles 72 to 118°; 2 more O at 2.98 to 3.04 Å]", "Ti1, Ti2, Ti3, Ti4, Ti6, Ti7 and Ti8": "6 O at 1.85 to 2.12 Å [TiO₆ octahedron, uneven bonds, angles 76 to 107°]", "Ti5": "6 O at 1.93 to 2.08 Å [TiO₆ octahedron, angles 77 to 99°]", "O1, O2, O6, O8 and O11": "3 Ti at 1.86 to 2.09 Å", "O3 and O7": "3 Ti at 1.91 to 2.12 Å and 1 Li at 1.97 to 2.15 Å", "O4 and O15": "1 Li at 1.84 to 1.90 Å and 3 Ti at 1.90 to 2.06 Å", "O5, O9, O10, O13 and O16": "3 Ti at 1.85 to 2.04 Å", "O12": "3 Ti (1 at 1.95, 1 at 1.96 and 1 at 2.07 Å) and 1 Li at 2.62 Å", "O14": "3 Ti (1 at 1.91, 1 at 1.99 and 1 at 2.04 Å) and 1 Li at 1.98 Å"}, "shortest_distances_of_other_pairs_Å": {"Ti–Ti": 2.91}, "lowest_mixture_of_other_formulas": [{"formula": "TiO2", "space_group": "I4_1/amd", "share_of_atoms": 0.669, "formation_energy_eV_per_atom": -3.301, "structure_is_from": "the Materials Project"}, {"formula": "Li7Ti11O24", "space_group": "C2/m", "share_of_atoms": 0.24, "formation_energy_eV_per_atom": -3.071, "structure_is_from": "the Materials Project"}, {"formula": "Ti3O5", "space_group": "Cmc2_1", "share_of_atoms": 0.091, "formation_energy_eV_per_atom": -3.22, "structure_is_from": "our own calculations"}], "energy_above_that_mixture_meV_per_atom": 20}, "notes_on_the_results": {"notes": ["The lowest orders that were compared lie within 1 meV per magnetic atom of each other, so in this method the crystal would order only below about 10 K, if at all, unless other pairs of spins couple more strongly.", "Through its 6 O, Li shares a face with 1 Ti, edges with 6 Ti, and corners with 3 Ti. Through its 6 O, each Ti shares a face with 0 to 1 Li, edges with 0 to 2 Li and 3 Ti, and corners with 0 to 2 Li and 6 Ti (Ti–O–Ti 123 to 172°).", "The TiO₂ in the mixture lies 8 meV per atom below its usual form, which is in space group P4_2/mnm (COD 9001681).", "The Ti₃O₅ in the mixture lies 24 meV per atom below a measured form, which is in space group C2/m (COD 2310725).", "Another structure of this formula, one from the Materials Project in space group P-1, lies 9 meV per atom above the crystal.", "The magnetic order is undecided, since the lowest states are too close to rank with confidence.", "Occupations of the d shells' natural orbitals, out of 1 for each spin, with U = 1.4 eV on Ti: Ti1, majority 0.30, 0.28, 0.20, 0.16 × 2 and minority 0.29, 0.28, 0.17, 0.16, 0.15; Ti2, majority 0.29, 0.28, 0.21, 0.16, 0.15 and minority 0.29, 0.28, 0.17, 0.16, 0.15; Ti3, 0.29, 0.28, 0.18, 0.16, 0.14 in both spins; Ti4, majority 0.30, 0.29, 0.20, 0.18, 0.16 and minority 0.29, 0.28, 0.17, 0.16, 0.15. Other sites are left out.", "The electrons with a U may settle in several states, and this is the lowest that a search found in this cell.", "The band gap runs from the top of the valence bands at the zone-boundary point k = (0, 0.5, 0.5) in the majority spin to the bottom of the conduction bands at Γ in the other. The least direct gap within one spin lies at a point near k = (0.24, 0.01, −0.35). Here k is in the reciprocal axes of the conventional cell."]}, "run_times": {"relaxation_and_ground_state": ["The learned potential PET-MAD, first guess at the structure, which DFT may not use (25 atoms): 21 s on 4 vCPUs (Intel Xeon).", "r²SCAN+U single point, 13 runs: from 5 s (25 atoms, 24 k-points, spin-polarised, light settings) to 4.5 min (50 atoms, 80 k-points, spin-polarised) on 16 vCPUs, summing to 16 min.", "r²SCAN+U search for the lowest filling of the orbitals, 2 runs (25 atoms, 12 k-points, spin-polarised, light settings): 85 s to 7.8 min each on 4 vCPUs (Intel Xeon).", "r²SCAN+U relaxation, 3 runs (25 atoms): from 19 s (72 k-points, 8 steps) to 9.9 min (150 k-points, spin-polarised, 20 steps) on 16 vCPUs, summing to 12 min.", "r²SCAN+U single point, 6 runs (50 atoms, spin-polarised, light settings): from 75 s to 4.3 min (both of those: 24 k-points) on 16 vCPUs (Intel Xeon), summing to 16 min.", "r²SCAN+U single point with band energies, 3 runs (25 atoms, 150 k-points, spin-polarised): from 59 s (bands at 245 k-points) to 3.2 min (bands at 15 k-points) on 16 vCPUs, summing to 5.6 min.", "Together these used 14 vCPU-hours."]}}